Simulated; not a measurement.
{"formula": "IrSn4", "space_group": "P3_121", "property": "surface energy and work function", "of": {"face": "(1 0 -1 1)", "terminations": ["4 Sn, with Sn at 1.22 Å beneath it as cut", "Sn, with 2 Sn at 0.25 Å beneath it as cut"]}, "method": {"name": "r²SCAN on a slab", "program": "dft", "known_error": "In our r²SCAN tests, work functions were 0.2 eV too low on average and up to 0.7 (37 faces of 16 crystals), and five elements' mean surface energies within 21% of measurement; compounds' are untested."}, "notes": ["The surface stress is rough: in our test on one face of a metal, it went from 0.8 to 1.9 N/m with the mesh and the thickness.", "The cut breaks 16.8 Sn–Sn (2.98 to 3.37 Å) and 5.6 Ir–Sn (2.73 to 2.86 Å) bonds per nm², for the two new faces together.", "The slab's two sides differ, so its energy and stress are their means, and any pair of numbers is in the order of the terminations.", "The slab is bare and stoichiometric. A learned potential (PET-OMat) chose its cut and starting positions, from which r²SCAN relaxed it, with its middle held. A reconstruction may have been missed, and no other thickness was tried.", "The values leave out spin–orbit coupling.", "The remaining notes are on the crystal's structure and ground state.", "r²SCAN puts grey tin, the reference for Sn, about 0.1 eV per atom too far below white tin, the metal (against the real difference in Mehl et al., arXiv:2010.07168). So a metal's formation energy can be about 0.1 eV too high for each Sn atom, as our fit to measured intermetallics also finds, with a wide scatter. That changes its energy above the hull only where elemental Sn is a competing phase."], "structure": {"cell": {"a": 6.848, "c": 8.618}, "sites": [["Ir", "3a", 0.3117, 0, "1/3"], ["Sn", "3b", 0.0842, 0, "5/6"], ["Sn", "3b", 0.629, 0, "5/6"], ["Sn", "6c", 0.234, 0.4951, 0.9345]], "relaxed_in": "r²SCAN", "starting_structure": "a calculated one from the Materials Cloud three-dimensional crystals database, as copied in the data set Massive Atomic Diversity", "slab": {"atoms": 45, "thickness_A": 14.7, "surface_cell": {"a": 6.85, "b": 11.01, "gamma": 71.9}}}, "values": {"mean_surface_energy_J_per_m2": 0.69, "work_function_eV": [4.49, 4.27], "mean_tensile_surface_stress_averaged_over_directions_N_per_m": 1.5, "outer_atoms_move_out_from_slab_middle_A": [{"Sn": {"least": -0.16, "greatest": 0.28}}, {"Sn": -0.03}]}, "ground_state": {"method": "r²SCAN", "program": "dft", "energy_above_hull_meV_per_atom": 13, "magnetic_order": "none"}, "notes_on_the_results": {"notes": ["Another cut of this face gives 0.71 J/m², as the mean of its two sides."]}, "run_times": {"this_property": ["The learned potential PET-OMat, first guess at the structure, which DFT may not use (15 atoms): 7 s on 4 vCPUs (AMD EPYC).", "The learned potential PET-OMat, screening and relaxations of candidate slabs, 3 runs (at most 112 atoms): from 63 s (1 face) to 4.3 min (12 faces) on 16 vCPUs, summing to 6.5 min.", "r²SCAN relaxation in a fixed cell, 7 runs (cell with vacuum): from 7.5 min (30 atoms, 36 k-points, 8 steps) to 56 min (60 atoms, 24 k-points, 9 steps) on 16 vCPUs, summing to 3.1 h.", "r²SCAN single point, 11 runs: from 18 s (15 atoms, 8×8×8 k-mesh) to 9.1 min (60 atoms, 40 k-points, cell with vacuum) on 16 vCPUs, summing to 41 min.", "Together these used 62 vCPU-hours.", "These runs were for 7 cuts of its faces together."]}}